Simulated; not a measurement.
{"series": "the passivants of one O vacancy (at O64, a vacancy of O) in a stack of amorphous La₂O₃ on amorphous SiO₂, by the passivant", "what_changes": "the passivant", "about": "These values are gathered from the members' own records, and the series may have further members that aren't given here. A pair of members is compared in the methods that have both. The methods disagree on it if two put it in opposite orders, each by more than any stated margin, and it's otherwise too close to tell if one is within that margin. Signs are counted likewise. A percentage is null where the mean size is within the margin. Agreement between methods doesn't show that they're right.", "quantities": [{"quantity": "the binding energy against the free atoms or radicals, in eV, with the Fermi level at mid-gap in amorphous La₂O₃", "methods_and_checks": ["Plane-wave PAW DFT, with waves that fade out about a cutoff of 510 eV and end at 561, the one k-point (¼, ¼, ¼) and 0.01 eV of Gaussian smearing. The meta-GGA r²SCAN and the screened hybrid HSE06 each relaxed all the atoms, at a fixed lattice. The learned potential PET-MAD proposed the forms. Each defect is in its lowest held charge, and a group such as OH is whole unless a note says otherwise. A layer's band edges are calculated apart, in the same functional on a k-mesh, and lined up by the potential at its inner atoms. They are the bulk material's, and lack a thin layer's confinement, though a monolayer's are those of the lone sheet. A crystal's have r²SCAN's shift from spin–orbit coupling, which nothing else has, and a glass's lie in the tails of its bands. Against 10 measured activation energies of H₂'s reaction with dangling bonds and of the H's loss, with zero-point terms, HSE06 was 0.35 eV off on average (16% of their size). That missed our marks, but beat predicting no change between like cases. The others' mean misses were: HISS 0.36 eV (17%), r²SCAN 0.39 eV (18%). At the Si and Ge of a channel, its barriers counted from H₂ in the gas were on average 0.33 eV too low (21%), and its energies to free an H atom 0.48 eV too high (18%). Some of the measured barriers count from H₂ dissolved in the oxide, which could move that first error by 0.1 eV (6%) either way. Those are all in Si, SiGe, SiC or SiO₂, and no other material's, passivant's or step's energy was checked. r²SCAN's anharmonic X–H stretches were on average 2.6% from 12 measured ones, some of them on free surfaces. That failed our check, as it did no better between like cases than predicting no change. Against 10 measured levels of dangling bonds at Si and SiC under SiO₂, HSE06 was 0.58 eV off on average (28% of the gap). That failed our check, as it did no better between like cases than predicting no change. On Si its +1/0 levels were on average 0.31 eV too low (28%), and its 0/−1 levels 0.13 eV too high (12%). On SiC those of a C adatom over a second-layer C, which may not be the measured centre, were 2.01 eV too high (62%). Against 46 measured levels of main-group defects in bulk crystals, placed in the middle of such stacks' channels, HSE06 gave a value for 43, and was 0.13 eV off on average (7% of the gap). That missed our marks, but beat predicting no change between like cases. Against 24 measured levels of transition metals placed likewise, HSE06 was 0.18 eV off on average (13% of the gap). That passed our check. Against 9 measured levels in insulators, which are less surely assigned, HSE06 gave a value for 7, and was 0.54 eV off on average (8% of the insulator's calculated gap), mostly too low. That missed our marks, but beat predicting no change between like cases. Against 36 measured valence offsets at insulators, HSE06 was 0.73 eV off on average (36% of their size), mostly too low. That missed our marks, but beat predicting no change between like cases. HSE06's isotropic hyperfine couplings were a median of 22% from 9 measured ones. That missed our marks, but beat predicting no change between like cases."], "members": [{"member": "2 F", "note": "Bare: In r²SCAN charge +2 lies 3.99 eV lower, by its relaxation alone, once the defect has moved to a site nearby, which isn't counted here. Bare: In charge 0 the atoms ended in different forms in HSE06 and r²SCAN, so part of their difference is one of structure. ", "HSE06": 11.57, "r²SCAN": 12.24}, {"member": "2 H", "note": "At mid-gap HSE06 has the charge +2 when bare, and +4 with the passivant. In HSE06's charge +4 the passivant has left the vacancy's neighbours, and bonds only to O190 and O126. That charge's energies and levels are those of the open vacancy with the passivant beside it. In HSE06's charge +3 the passivant has left the vacancy's neighbours, and bonds only to O185 and O146. That charge's energies and levels are those of the open vacancy with the passivant beside it. This site's other passivants may count from the higher form, so their energies needn't compare with these. Bare: In r²SCAN charge +2 lies 1.64 eV lower, by its relaxation alone, once the defect has moved to a site nearby, which isn't counted here. Bare: In HSE06 these atoms have left their sites in the clean stack, by up to 1.9 Å: in charge +2, O134. The energies and levels of such a charge include that rearrangement. Bare: In charge 0 the atoms ended in different forms in HSE06 and r²SCAN, so part of their difference is one of structure. Bare: In HSE06's charge +2 the stack has rebonded well beyond the defect, and an atom over 5 Å away has moved by over 1 Å. Its energy and levels include that rearrangement. With the passivant: In HSE06 these atoms have left their sites in the clean stack, by up to 1.9 Å: in charge +4, O55 and O134; in charge +2, O126. The energies and levels of such a charge include that rearrangement. With the passivant: In charge 0 the atoms ended in different forms in HSE06 and r²SCAN, so part of their difference is one of structure. With the passivant: In HSE06's charge +4 the stack has rebonded well beyond the defect, and an atom over 5 Å away has moved by over 1 Å. Its energy and levels include that rearrangement. With the passivant: In HSE06 the far atoms' potential fits the model of charge +4 and +3 poorly, so its correction is less sure.", "HSE06": 6.23, "HISS": 6.66}, {"member": "Cl", "note": "At mid-gap HSE06 has the charge 0 when bare, and +1 with the passivant. Bare: In r²SCAN charge +2 lies 3.99 eV lower, by its relaxation alone, once the defect has moved to a site nearby, which isn't counted here. Bare: In charge 0 the atoms ended in different forms in HSE06 and r²SCAN, so part of their difference is one of structure. With the passivant: In HSE06 these atoms have left their sites in the clean stack, by up to 1.7 Å: in charge 0 and −1, Cl196. The energies and levels of such a charge include that rearrangement. With the passivant: In charge +1 the atoms ended in different forms in HSE06 and r²SCAN, so part of their difference is one of structure."}, {"member": "F", "note": "At mid-gap HSE06 has the charge 0 when bare, and +1 with the passivant. Bare: In r²SCAN charge +2 lies 3.99 eV lower, by its relaxation alone, once the defect has moved to a site nearby, which isn't counted here. Bare: In charge 0 the atoms ended in different forms in HSE06 and r²SCAN, so part of their difference is one of structure. With the passivant: In HSE06 these atoms have left their sites in the clean stack, by up to 2.1 Å: in charge 0 and −1, F196. The energies and levels of such a charge include that rearrangement. With the passivant: In charge 0 the atoms ended in different forms in HSE06 and r²SCAN, so part of their difference is one of structure.", "r²SCAN": 6.59}, {"member": "H", "note": "At mid-gap HSE06 has the charge 0 when bare, and +1 with the passivant. In HSE06's charge +3 the passivant has left the vacancy's neighbours, and bonds only to O45. The vacancy has itself moved or spread, so that charge's energies and levels include a rearrangement. In HSE06's charge +2 the passivant has left the vacancy's neighbours, and bonds only to O45. The vacancy has itself moved or spread, so that charge's energies and levels include a rearrangement. Bare: In HSE06's charge +2 the form given has rebonded, so that the defect left the site at which it was made, or spread into the glass. A level to a charge that stayed includes that rearrangement, which needn't be undone when the carrier returns. Bare: In r²SCAN charge +2 lies 3.63 eV lower, by its relaxation alone, once the defect has moved in another way, which isn't counted here. Bare: In charge 0 the atoms ended in different forms in HSE06 and r²SCAN, so part of their difference is one of structure. With the passivant: In r²SCAN charge +3 lies 2.05 eV lower, by its relaxation alone, once the defect has moved to a site nearby, which isn't counted here. With the passivant: In HSE06 these atoms have left their sites in the clean stack, by up to 2.0 Å: in charge +3 and +2, O45 and O142; in charge 0 and −1, H196. The energies and levels of such a charge include that rearrangement. With the passivant: In charge 0 the atoms ended in different forms in HSE06 and r²SCAN, so part of their difference is one of structure. With the passivant: In HSE06's charge +3 and +2 the stack has rebonded well beyond the defect, and an atom over 5 Å away has moved by over 1 Å. Its energy and levels include that rearrangement. With the passivant: In HSE06 the far atoms' potential fits the model of charge +3 and +2 poorly, so its correction is less sure."}, {"member": "N", "note": "At mid-gap HSE06 has the charge 0 when bare, and −1 with the passivant. Bare: In r²SCAN charge +2 lies 3.99 eV lower, by its relaxation alone, once the defect has moved to a site nearby, which isn't counted here. Bare: In charge 0 the atoms ended in different forms in HSE06 and r²SCAN, so part of their difference is one of structure. With the passivant: In HSE06 the search found a lower electronic state for charge +3, whose energy is given without a relaxation of its own. With the passivant: In HSE06 these atoms have left their sites in the clean stack, by up to 1.6 Å: in charge +3 and +2, O190. The energies and levels of such a charge include that rearrangement. With the passivant: In charge 0 the atoms ended in different forms in HSE06 and r²SCAN, so part of their difference is one of structure. "}, {"member": "NH", "note": "In HSE06's charge +6 the group has come apart, as H197 has left it. In HSE06's charge +5 the group has come apart, as H197 has left it. In HSE06's charge +4 the group has come apart, as H197 has left it. In HSE06's charge +3 the group has come apart, as H197 has left it. In HSE06's charge +2 the group has come apart, as H197 has left it. In HSE06's charge −2 the group has come apart, as H197 has left it. Bare: In r²SCAN charge +2 lies 4.02 eV lower, by its relaxation alone, once the defect has moved to a site nearby, which isn't counted here. Bare: In charge 0 the atoms ended in different forms in HSE06 and r²SCAN, so part of their difference is one of structure. With the passivant: In HSE06 the search found a lower electronic state for charge +6, whose energy is given without a relaxation of its own. With the passivant: In r²SCAN the search found a lower electronic state for charge +6, whose energy is given without a relaxation of its own. With the passivant: In charge +4 and +2 the atoms ended in different forms in HSE06 and r²SCAN, so part of their difference is one of structure. With the passivant: In HSE06's charge +6, +5, +4 and −2 the stack has rebonded well beyond the defect, and an atom over 5 Å away has moved by over 1 Å. Its energy and levels include that rearrangement. With the passivant: In HSE06 the far atoms' potential fits the model of charge +6, +5 and +4 poorly, so its correction is less sure.", "r²SCAN": 6.18}, {"member": "S", "note": "In HSE06's charge +6 and +5 the passivated vacancy has moved or spread, by the test that the bare one has. Such a charge's energies and levels include that rearrangement. Bare: In r²SCAN charge +2 lies 4.02 eV lower, by its relaxation alone, once the defect has moved to a site nearby, which isn't counted here. Bare: In charge 0 the atoms ended in different forms in HSE06 and r²SCAN, so part of their difference is one of structure. With the passivant: In HSE06 these atoms have left their sites in the clean stack, by up to 3.5 Å: in charge +6 and +5, O73, O126 and O146; in charge +2, O126; in charge −1 and −2, S196. The energies and levels of such a charge include that rearrangement. With the passivant: In charge +1 the atoms ended in different forms in HSE06 and r²SCAN, so part of their difference is one of structure. With the passivant: In HSE06's charge +6, +5 and −2 the stack has rebonded well beyond the defect, and an atom over 5 Å away has moved by over 1 Å. Its energy and levels include that rearrangement. With the passivant: In HSE06 the far atoms' potential fits the model of charge +6 and +5 poorly, so its correction is less sure.", "r²SCAN": 5.4}]}, {"quantity": "the energy that passivation takes up, in eV, with atoms exchanged with their elements and the Fermi level at mid-gap in amorphous La₂O₃"}, {"quantity": "the level 0/−1 with the passivant, in eV over the valence edge of amorphous La₂O₃", "methods_and_checks": ["Plane-wave PAW DFT, with waves that fade out about a cutoff of 510 eV and end at 561, the one k-point (¼, ¼, ¼) and 0.01 eV of Gaussian smearing. The meta-GGA r²SCAN and the screened hybrid HSE06 each relaxed all the atoms, at a fixed lattice. The learned potential PET-MAD proposed the forms. Each defect is in its lowest held charge, and a group such as OH is whole unless a note says otherwise. A layer's band edges are calculated apart, in the same functional on a k-mesh, and lined up by the potential at its inner atoms. They are the bulk material's, and lack a thin layer's confinement, though a monolayer's are those of the lone sheet. A crystal's have r²SCAN's shift from spin–orbit coupling, which nothing else has, and a glass's lie in the tails of its bands. Against 10 measured activation energies of H₂'s reaction with dangling bonds and of the H's loss, with zero-point terms, HSE06 was 0.35 eV off on average (16% of their size). That missed our marks, but beat predicting no change between like cases. The others' mean misses were: HISS 0.36 eV (17%), r²SCAN 0.39 eV (18%). At the Si and Ge of a channel, its barriers counted from H₂ in the gas were on average 0.33 eV too low (21%), and its energies to free an H atom 0.48 eV too high (18%). Some of the measured barriers count from H₂ dissolved in the oxide, which could move that first error by 0.1 eV (6%) either way. Those are all in Si, SiGe, SiC or SiO₂, and no other material's, passivant's or step's energy was checked. r²SCAN's anharmonic X–H stretches were on average 2.6% from 12 measured ones, some of them on free surfaces. That failed our check, as it did no better between like cases than predicting no change. Against 10 measured levels of dangling bonds at Si and SiC under SiO₂, HSE06 was 0.58 eV off on average (28% of the gap). That failed our check, as it did no better between like cases than predicting no change. On Si its +1/0 levels were on average 0.31 eV too low (28%), and its 0/−1 levels 0.13 eV too high (12%). On SiC those of a C adatom over a second-layer C, which may not be the measured centre, were 2.01 eV too high (62%). Against 46 measured levels of main-group defects in bulk crystals, placed in the middle of such stacks' channels, HSE06 gave a value for 43, and was 0.13 eV off on average (7% of the gap). That missed our marks, but beat predicting no change between like cases. Against 24 measured levels of transition metals placed likewise, HSE06 was 0.18 eV off on average (13% of the gap). That passed our check. Against 9 measured levels in insulators, which are less surely assigned, HSE06 gave a value for 7, and was 0.54 eV off on average (8% of the insulator's calculated gap), mostly too low. That missed our marks, but beat predicting no change between like cases. Against 36 measured valence offsets at insulators, HSE06 was 0.73 eV off on average (36% of their size), mostly too low. That missed our marks, but beat predicting no change between like cases. HSE06's isotropic hyperfine couplings were a median of 22% from 9 measured ones. That missed our marks, but beat predicting no change between like cases."], "members": [{"member": "2 F", "note": "In HSE06 these two charges are never the lowest together. Bare: In r²SCAN charge +2 lies 3.99 eV lower, by its relaxation alone, once the defect has moved to a site nearby, which isn't counted here. Bare: In charge 0 the atoms ended in different forms in HSE06 and r²SCAN, so part of their difference is one of structure. ", "HSE06": 4.75, "HISS": 5.31, "TASK": 4.56, "r²SCAN": 3.97}, {"member": "2 N in place of 2 O beside it", "note": "Bare: In r²SCAN charge +2 lies 3.99 eV lower, by its relaxation alone, once the defect has moved to a site nearby, which isn't counted here. Bare: In charge 0 the atoms ended in different forms in HSE06 and r²SCAN, so part of their difference is one of structure. With the passivant: In charge +2 and 0 the atoms ended in different forms in HSE06 and r²SCAN, so part of their difference is one of structure. ", "HSE06": 3.57, "HISS": 4.07, "TASK": 3.3, "r²SCAN": 2.78}, {"member": "Cl", "note": "In HSE06 these two charges are never the lowest together. Bare: In r²SCAN charge +2 lies 3.99 eV lower, by its relaxation alone, once the defect has moved to a site nearby, which isn't counted here. Bare: In charge 0 the atoms ended in different forms in HSE06 and r²SCAN, so part of their difference is one of structure. With the passivant: In HSE06 these atoms have left their sites in the clean stack, by up to 1.7 Å: in charge 0 and −1, Cl196. The energies and levels of such a charge include that rearrangement. With the passivant: In charge +1 the atoms ended in different forms in HSE06 and r²SCAN, so part of their difference is one of structure.", "HSE06": 2.88, "HISS": 3.51, "TASK": 2.67}, {"member": "F", "note": "In HSE06 these two charges are never the lowest together. Bare: In r²SCAN charge +2 lies 3.99 eV lower, by its relaxation alone, once the defect has moved to a site nearby, which isn't counted here. Bare: In charge 0 the atoms ended in different forms in HSE06 and r²SCAN, so part of their difference is one of structure. With the passivant: In HSE06 these atoms have left their sites in the clean stack, by up to 2.1 Å: in charge 0 and −1, F196. The energies and levels of such a charge include that rearrangement. With the passivant: In charge 0 the atoms ended in different forms in HSE06 and r²SCAN, so part of their difference is one of structure.", "HSE06": 2.29, "HISS": 2.84, "TASK": 2.18, "r²SCAN": 1.68}, {"member": "H", "note": "In HSE06 these two charges are never the lowest together. In HSE06's charge +3 the passivant has left the vacancy's neighbours, and bonds only to O45. The vacancy has itself moved or spread, so that charge's energies and levels include a rearrangement. In HSE06's charge +2 the passivant has left the vacancy's neighbours, and bonds only to O45. The vacancy has itself moved or spread, so that charge's energies and levels include a rearrangement. Bare: In HSE06's charge +2 the form given has rebonded, so that the defect left the site at which it was made, or spread into the glass. A level to a charge that stayed includes that rearrangement, which needn't be undone when the carrier returns. Bare: In r²SCAN charge +2 lies 3.63 eV lower, by its relaxation alone, once the defect has moved in another way, which isn't counted here. Bare: In charge 0 the atoms ended in different forms in HSE06 and r²SCAN, so part of their difference is one of structure. With the passivant: In r²SCAN charge +3 lies 2.05 eV lower, by its relaxation alone, once the defect has moved to a site nearby, which isn't counted here. With the passivant: In HSE06 these atoms have left their sites in the clean stack, by up to 2.0 Å: in charge +3 and +2, O45 and O142; in charge 0 and −1, H196. The energies and levels of such a charge include that rearrangement. With the passivant: In charge 0 the atoms ended in different forms in HSE06 and r²SCAN, so part of their difference is one of structure. With the passivant: In HSE06's charge +3 and +2 the stack has rebonded well beyond the defect, and an atom over 5 Å away has moved by over 1 Å. Its energy and levels include that rearrangement. With the passivant: In HSE06 the far atoms' potential fits the model of charge +3 and +2 poorly, so its correction is less sure.", "HSE06": 3.06, "HISS": 3.58, "TASK": 2.75, "r²SCAN": 2.46}, {"member": "N", "note": "In HSE06 these two charges are never the lowest together. Bare: In r²SCAN charge +2 lies 3.99 eV lower, by its relaxation alone, once the defect has moved to a site nearby, which isn't counted here. Bare: In charge 0 the atoms ended in different forms in HSE06 and r²SCAN, so part of their difference is one of structure. With the passivant: In HSE06 the search found a lower electronic state for charge +3, whose energy is given without a relaxation of its own. With the passivant: In HSE06 these atoms have left their sites in the clean stack, by up to 1.6 Å: in charge +3 and +2, O190. The energies and levels of such a charge include that rearrangement. With the passivant: In charge 0 the atoms ended in different forms in HSE06 and r²SCAN, so part of their difference is one of structure. ", "HISS": 2.26, "TASK": 1.11, "r²SCAN": 1.03}, {"member": "NH", "note": "In HSE06 these two charges are never the lowest together. In HSE06's charge +6 the group has come apart, as H197 has left it. In HSE06's charge +5 the group has come apart, as H197 has left it. In HSE06's charge +4 the group has come apart, as H197 has left it. In HSE06's charge +3 the group has come apart, as H197 has left it. In HSE06's charge +2 the group has come apart, as H197 has left it. In HSE06's charge −2 the group has come apart, as H197 has left it. Bare: In r²SCAN charge +2 lies 4.02 eV lower, by its relaxation alone, once the defect has moved to a site nearby, which isn't counted here. Bare: In charge 0 the atoms ended in different forms in HSE06 and r²SCAN, so part of their difference is one of structure. With the passivant: In HSE06 the search found a lower electronic state for charge +6, whose energy is given without a relaxation of its own. With the passivant: In r²SCAN the search found a lower electronic state for charge +6, whose energy is given without a relaxation of its own. With the passivant: In charge +4 and +2 the atoms ended in different forms in HSE06 and r²SCAN, so part of their difference is one of structure. With the passivant: In HSE06's charge +6, +5, +4 and −2 the stack has rebonded well beyond the defect, and an atom over 5 Å away has moved by over 1 Å. Its energy and levels include that rearrangement. With the passivant: In HSE06 the far atoms' potential fits the model of charge +6, +5 and +4 poorly, so its correction is less sure.", "HSE06": 4.96, "HISS": 5.61, "TASK": 4.64, "r²SCAN": 4.22}, {"member": "S", "note": "In HSE06 these two charges are never the lowest together. In HSE06's charge +6 and +5 the passivated vacancy has moved or spread, by the test that the bare one has. Such a charge's energies and levels include that rearrangement. Bare: In r²SCAN charge +2 lies 4.02 eV lower, by its relaxation alone, once the defect has moved to a site nearby, which isn't counted here. Bare: In charge 0 the atoms ended in different forms in HSE06 and r²SCAN, so part of their difference is one of structure. With the passivant: In HSE06 these atoms have left their sites in the clean stack, by up to 3.5 Å: in charge +6 and +5, O73, O126 and O146; in charge +2, O126; in charge −1 and −2, S196. The energies and levels of such a charge include that rearrangement. With the passivant: In charge +1 the atoms ended in different forms in HSE06 and r²SCAN, so part of their difference is one of structure. With the passivant: In HSE06's charge +6, +5 and −2 the stack has rebonded well beyond the defect, and an atom over 5 Å away has moved by over 1 Å. Its energy and levels include that rearrangement. With the passivant: In HSE06 the far atoms' potential fits the model of charge +6 and +5 poorly, so its correction is less sure.", "HSE06": 5.15, "HISS": 5.77, "TASK": 4.6}]}, {"quantity": "the level 0/−2 with the passivant, in eV over the valence edge of amorphous La₂O₃", "methods_and_checks": ["Plane-wave PAW DFT, with waves that fade out about a cutoff of 510 eV and end at 561, the one k-point (¼, ¼, ¼) and 0.01 eV of Gaussian smearing. The meta-GGA r²SCAN and the screened hybrid HSE06 each relaxed all the atoms, at a fixed lattice. The learned potential PET-MAD proposed the forms. Each defect is in its lowest held charge, and a group such as OH is whole unless a note says otherwise. A layer's band edges are calculated apart, in the same functional on a k-mesh, and lined up by the potential at its inner atoms. They are the bulk material's, and lack a thin layer's confinement, though a monolayer's are those of the lone sheet. A crystal's have r²SCAN's shift from spin–orbit coupling, which nothing else has, and a glass's lie in the tails of its bands. Against 10 measured activation energies of H₂'s reaction with dangling bonds and of the H's loss, with zero-point terms, HSE06 was 0.35 eV off on average (16% of their size). That missed our marks, but beat predicting no change between like cases. The others' mean misses were: HISS 0.36 eV (17%), r²SCAN 0.39 eV (18%). At the Si and Ge of a channel, its barriers counted from H₂ in the gas were on average 0.33 eV too low (21%), and its energies to free an H atom 0.48 eV too high (18%). Some of the measured barriers count from H₂ dissolved in the oxide, which could move that first error by 0.1 eV (6%) either way. Those are all in Si, SiGe, SiC or SiO₂, and no other material's, passivant's or step's energy was checked. r²SCAN's anharmonic X–H stretches were on average 2.6% from 12 measured ones, some of them on free surfaces. That failed our check, as it did no better between like cases than predicting no change. Against 10 measured levels of dangling bonds at Si and SiC under SiO₂, HSE06 was 0.58 eV off on average (28% of the gap). That failed our check, as it did no better between like cases than predicting no change. On Si its +1/0 levels were on average 0.31 eV too low (28%), and its 0/−1 levels 0.13 eV too high (12%). On SiC those of a C adatom over a second-layer C, which may not be the measured centre, were 2.01 eV too high (62%). Against 46 measured levels of main-group defects in bulk crystals, placed in the middle of such stacks' channels, HSE06 gave a value for 43, and was 0.13 eV off on average (7% of the gap). That missed our marks, but beat predicting no change between like cases. Against 24 measured levels of transition metals placed likewise, HSE06 was 0.18 eV off on average (13% of the gap). That passed our check. Against 9 measured levels in insulators, which are less surely assigned, HSE06 gave a value for 7, and was 0.54 eV off on average (8% of the insulator's calculated gap), mostly too low. That missed our marks, but beat predicting no change between like cases. Against 36 measured valence offsets at insulators, HSE06 was 0.73 eV off on average (36% of their size), mostly too low. That missed our marks, but beat predicting no change between like cases. HSE06's isotropic hyperfine couplings were a median of 22% from 9 measured ones. That missed our marks, but beat predicting no change between like cases."], "members": [{"member": "2 F", "note": "Bare: In r²SCAN charge +2 lies 3.99 eV lower, by its relaxation alone, once the defect has moved to a site nearby, which isn't counted here. Bare: In charge 0 the atoms ended in different forms in HSE06 and r²SCAN, so part of their difference is one of structure. ", "HSE06": 3.62, "HISS": 4.19, "TASK": 3.44, "r²SCAN": 2.91}, {"member": "NH", "note": "In HSE06's charge +6 the group has come apart, as H197 has left it. In HSE06's charge +5 the group has come apart, as H197 has left it. In HSE06's charge +4 the group has come apart, as H197 has left it. In HSE06's charge +3 the group has come apart, as H197 has left it. In HSE06's charge +2 the group has come apart, as H197 has left it. In HSE06's charge −2 the group has come apart, as H197 has left it. Bare: In r²SCAN charge +2 lies 4.02 eV lower, by its relaxation alone, once the defect has moved to a site nearby, which isn't counted here. Bare: In charge 0 the atoms ended in different forms in HSE06 and r²SCAN, so part of their difference is one of structure. With the passivant: In HSE06 the search found a lower electronic state for charge +6, whose energy is given without a relaxation of its own. With the passivant: In r²SCAN the search found a lower electronic state for charge +6, whose energy is given without a relaxation of its own. With the passivant: In charge +4 and +2 the atoms ended in different forms in HSE06 and r²SCAN, so part of their difference is one of structure. With the passivant: In HSE06's charge +6, +5, +4 and −2 the stack has rebonded well beyond the defect, and an atom over 5 Å away has moved by over 1 Å. Its energy and levels include that rearrangement. With the passivant: In HSE06 the far atoms' potential fits the model of charge +6, +5 and +4 poorly, so its correction is less sure.", "HSE06": 4.14, "HISS": 4.71, "TASK": 3.59, "r²SCAN": 3.4}, {"member": "S", "note": "In HSE06's charge +6 and +5 the passivated vacancy has moved or spread, by the test that the bare one has. Such a charge's energies and levels include that rearrangement. Bare: In r²SCAN charge +2 lies 4.02 eV lower, by its relaxation alone, once the defect has moved to a site nearby, which isn't counted here. Bare: In charge 0 the atoms ended in different forms in HSE06 and r²SCAN, so part of their difference is one of structure. With the passivant: In HSE06 these atoms have left their sites in the clean stack, by up to 3.5 Å: in charge +6 and +5, O73, O126 and O146; in charge +2, O126; in charge −1 and −2, S196. The energies and levels of such a charge include that rearrangement. With the passivant: In charge +1 the atoms ended in different forms in HSE06 and r²SCAN, so part of their difference is one of structure. With the passivant: In HSE06's charge +6, +5 and −2 the stack has rebonded well beyond the defect, and an atom over 5 Å away has moved by over 1 Å. Its energy and levels include that rearrangement. With the passivant: In HSE06 the far atoms' potential fits the model of charge +6 and +5 poorly, so its correction is less sure.", "HSE06": 4.07, "HISS": 4.69, "TASK": 3.68, "r²SCAN": 3.38}], "agreement": {"margin": 0.05, "HISS against HSE06": {"on_each_member's_sign": {"agree": 3, "disagree": 0}, "on_each_pair's_order": {"agree": 2, "disagree": 0, "too_close_to_tell": 1}, "mean_difference": 0.587, "mean_absolute_difference_as_percent_of_the_mean_size": 14.9, "mean_absolute_difference_in_changes_between_members_as_percent_of_their_mean_size": 9.6}, "TASK against HSE06": {"on_each_member's_sign": {"agree": 3, "disagree": 0}, "on_each_pair's_order": {"agree": 2, "disagree": 1}, "mean_difference": -0.373, "mean_absolute_difference_as_percent_of_the_mean_size": 9.5, "mean_absolute_difference_in_changes_between_members_as_percent_of_their_mean_size": 71.2}, "r²SCAN against HSE06": {"on_each_member's_sign": {"agree": 3, "disagree": 0}, "on_each_pair's_order": {"agree": 2, "disagree": 0, "too_close_to_tell": 1}, "mean_difference": -0.713, "mean_absolute_difference_as_percent_of_the_mean_size": 18.1, "mean_absolute_difference_in_changes_between_members_as_percent_of_their_mean_size": 9.6}}}, {"quantity": "the level −1/−2 with the passivant, in eV over the valence edge of amorphous La₂O₃", "methods_and_checks": ["Plane-wave PAW DFT, with waves that fade out about a cutoff of 510 eV and end at 561, the one k-point (¼, ¼, ¼) and 0.01 eV of Gaussian smearing. The meta-GGA r²SCAN and the screened hybrid HSE06 each relaxed all the atoms, at a fixed lattice. The learned potential PET-MAD proposed the forms. Each defect is in its lowest held charge, and a group such as OH is whole unless a note says otherwise. A layer's band edges are calculated apart, in the same functional on a k-mesh, and lined up by the potential at its inner atoms. They are the bulk material's, and lack a thin layer's confinement, though a monolayer's are those of the lone sheet. A crystal's have r²SCAN's shift from spin–orbit coupling, which nothing else has, and a glass's lie in the tails of its bands. Against 10 measured activation energies of H₂'s reaction with dangling bonds and of the H's loss, with zero-point terms, HSE06 was 0.35 eV off on average (16% of their size). That missed our marks, but beat predicting no change between like cases. The others' mean misses were: HISS 0.36 eV (17%), r²SCAN 0.39 eV (18%). At the Si and Ge of a channel, its barriers counted from H₂ in the gas were on average 0.33 eV too low (21%), and its energies to free an H atom 0.48 eV too high (18%). Some of the measured barriers count from H₂ dissolved in the oxide, which could move that first error by 0.1 eV (6%) either way. Those are all in Si, SiGe, SiC or SiO₂, and no other material's, passivant's or step's energy was checked. r²SCAN's anharmonic X–H stretches were on average 2.6% from 12 measured ones, some of them on free surfaces. That failed our check, as it did no better between like cases than predicting no change. Against 10 measured levels of dangling bonds at Si and SiC under SiO₂, HSE06 was 0.58 eV off on average (28% of the gap). That failed our check, as it did no better between like cases than predicting no change. On Si its +1/0 levels were on average 0.31 eV too low (28%), and its 0/−1 levels 0.13 eV too high (12%). On SiC those of a C adatom over a second-layer C, which may not be the measured centre, were 2.01 eV too high (62%). Against 46 measured levels of main-group defects in bulk crystals, placed in the middle of such stacks' channels, HSE06 gave a value for 43, and was 0.13 eV off on average (7% of the gap). That missed our marks, but beat predicting no change between like cases. Against 24 measured levels of transition metals placed likewise, HSE06 was 0.18 eV off on average (13% of the gap). That passed our check. Against 9 measured levels in insulators, which are less surely assigned, HSE06 gave a value for 7, and was 0.54 eV off on average (8% of the insulator's calculated gap), mostly too low. That missed our marks, but beat predicting no change between like cases. Against 36 measured valence offsets at insulators, HSE06 was 0.73 eV off on average (36% of their size), mostly too low. That missed our marks, but beat predicting no change between like cases. HSE06's isotropic hyperfine couplings were a median of 22% from 9 measured ones. That missed our marks, but beat predicting no change between like cases."], "members": [{"member": "2 F", "note": "In HSE06 these two charges are never the lowest together. Bare: In r²SCAN charge +2 lies 3.99 eV lower, by its relaxation alone, once the defect has moved to a site nearby, which isn't counted here. Bare: In charge 0 the atoms ended in different forms in HSE06 and r²SCAN, so part of their difference is one of structure. ", "HSE06": 2.49, "HISS": 3.06, "TASK": 2.33, "r²SCAN": 1.85}, {"member": "2 N in place of 2 O beside it", "note": "Bare: In r²SCAN charge +2 lies 3.99 eV lower, by its relaxation alone, once the defect has moved to a site nearby, which isn't counted here. Bare: In charge 0 the atoms ended in different forms in HSE06 and r²SCAN, so part of their difference is one of structure. With the passivant: In charge +2 and 0 the atoms ended in different forms in HSE06 and r²SCAN, so part of their difference is one of structure. ", "HISS": 4.32, "TASK": 3.54, "r²SCAN": 3.08}, {"member": "NH", "note": "In HSE06 these two charges are never the lowest together. In HSE06's charge +6 the group has come apart, as H197 has left it. In HSE06's charge +5 the group has come apart, as H197 has left it. In HSE06's charge +4 the group has come apart, as H197 has left it. In HSE06's charge +3 the group has come apart, as H197 has left it. In HSE06's charge +2 the group has come apart, as H197 has left it. In HSE06's charge −2 the group has come apart, as H197 has left it. Bare: In r²SCAN charge +2 lies 4.02 eV lower, by its relaxation alone, once the defect has moved to a site nearby, which isn't counted here. Bare: In charge 0 the atoms ended in different forms in HSE06 and r²SCAN, so part of their difference is one of structure. With the passivant: In HSE06 the search found a lower electronic state for charge +6, whose energy is given without a relaxation of its own. With the passivant: In r²SCAN the search found a lower electronic state for charge +6, whose energy is given without a relaxation of its own. With the passivant: In charge +4 and +2 the atoms ended in different forms in HSE06 and r²SCAN, so part of their difference is one of structure. With the passivant: In HSE06's charge +6, +5, +4 and −2 the stack has rebonded well beyond the defect, and an atom over 5 Å away has moved by over 1 Å. Its energy and levels include that rearrangement. With the passivant: In HSE06 the far atoms' potential fits the model of charge +6, +5 and +4 poorly, so its correction is less sure.", "HSE06": 3.32, "HISS": 3.81, "TASK": 2.55, "r²SCAN": 2.58}, {"member": "S", "note": "In HSE06 these two charges are never the lowest together. In HSE06's charge +6 and +5 the passivated vacancy has moved or spread, by the test that the bare one has. Such a charge's energies and levels include that rearrangement. Bare: In r²SCAN charge +2 lies 4.02 eV lower, by its relaxation alone, once the defect has moved to a site nearby, which isn't counted here. Bare: In charge 0 the atoms ended in different forms in HSE06 and r²SCAN, so part of their difference is one of structure. With the passivant: In HSE06 these atoms have left their sites in the clean stack, by up to 3.5 Å: in charge +6 and +5, O73, O126 and O146; in charge +2, O126; in charge −1 and −2, S196. The energies and levels of such a charge include that rearrangement. With the passivant: In charge +1 the atoms ended in different forms in HSE06 and r²SCAN, so part of their difference is one of structure. With the passivant: In HSE06's charge +6, +5 and −2 the stack has rebonded well beyond the defect, and an atom over 5 Å away has moved by over 1 Å. Its energy and levels include that rearrangement. With the passivant: In HSE06 the far atoms' potential fits the model of charge +6 and +5 poorly, so its correction is less sure.", "HSE06": 3.0}]}, {"quantity": "the level +3/+2 with the passivant, in eV over the valence edge of amorphous La₂O₃", "methods_and_checks": ["Plane-wave PAW DFT, with waves that fade out about a cutoff of 510 eV and end at 561, the one k-point (¼, ¼, ¼) and 0.01 eV of Gaussian smearing. The meta-GGA r²SCAN and the screened hybrid HSE06 each relaxed all the atoms, at a fixed lattice. The learned potential PET-MAD proposed the forms. Each defect is in its lowest held charge, and a group such as OH is whole unless a note says otherwise. A layer's band edges are calculated apart, in the same functional on a k-mesh, and lined up by the potential at its inner atoms. They are the bulk material's, and lack a thin layer's confinement, though a monolayer's are those of the lone sheet. A crystal's have r²SCAN's shift from spin–orbit coupling, which nothing else has, and a glass's lie in the tails of its bands. Against 10 measured activation energies of H₂'s reaction with dangling bonds and of the H's loss, with zero-point terms, HSE06 was 0.35 eV off on average (16% of their size). That missed our marks, but beat predicting no change between like cases. The others' mean misses were: HISS 0.36 eV (17%), r²SCAN 0.39 eV (18%). At the Si and Ge of a channel, its barriers counted from H₂ in the gas were on average 0.33 eV too low (21%), and its energies to free an H atom 0.48 eV too high (18%). Some of the measured barriers count from H₂ dissolved in the oxide, which could move that first error by 0.1 eV (6%) either way. Those are all in Si, SiGe, SiC or SiO₂, and no other material's, passivant's or step's energy was checked. r²SCAN's anharmonic X–H stretches were on average 2.6% from 12 measured ones, some of them on free surfaces. That failed our check, as it did no better between like cases than predicting no change. Against 10 measured levels of dangling bonds at Si and SiC under SiO₂, HSE06 was 0.58 eV off on average (28% of the gap). That failed our check, as it did no better between like cases than predicting no change. On Si its +1/0 levels were on average 0.31 eV too low (28%), and its 0/−1 levels 0.13 eV too high (12%). On SiC those of a C adatom over a second-layer C, which may not be the measured centre, were 2.01 eV too high (62%). Against 46 measured levels of main-group defects in bulk crystals, placed in the middle of such stacks' channels, HSE06 gave a value for 43, and was 0.13 eV off on average (7% of the gap). That missed our marks, but beat predicting no change between like cases. Against 24 measured levels of transition metals placed likewise, HSE06 was 0.18 eV off on average (13% of the gap). That passed our check. Against 9 measured levels in insulators, which are less surely assigned, HSE06 gave a value for 7, and was 0.54 eV off on average (8% of the insulator's calculated gap), mostly too low. That missed our marks, but beat predicting no change between like cases. Against 36 measured valence offsets at insulators, HSE06 was 0.73 eV off on average (36% of their size), mostly too low. That missed our marks, but beat predicting no change between like cases. HSE06's isotropic hyperfine couplings were a median of 22% from 9 measured ones. That missed our marks, but beat predicting no change between like cases."], "members": [{"member": "2 H", "note": "In HSE06 these two charges are never the lowest together. In HSE06's charge +4 the passivant has left the vacancy's neighbours, and bonds only to O190 and O126. That charge's energies and levels are those of the open vacancy with the passivant beside it. In HSE06's charge +3 the passivant has left the vacancy's neighbours, and bonds only to O185 and O146. That charge's energies and levels are those of the open vacancy with the passivant beside it. This site's other passivants may count from the higher form, so their energies needn't compare with these. Bare: In r²SCAN charge +2 lies 1.64 eV lower, by its relaxation alone, once the defect has moved to a site nearby, which isn't counted here. Bare: In HSE06 these atoms have left their sites in the clean stack, by up to 1.9 Å: in charge +2, O134. The energies and levels of such a charge include that rearrangement. Bare: In charge 0 the atoms ended in different forms in HSE06 and r²SCAN, so part of their difference is one of structure. Bare: In HSE06's charge +2 the stack has rebonded well beyond the defect, and an atom over 5 Å away has moved by over 1 Å. Its energy and levels include that rearrangement. With the passivant: In HSE06 these atoms have left their sites in the clean stack, by up to 1.9 Å: in charge +4, O55 and O134; in charge +2, O126. The energies and levels of such a charge include that rearrangement. With the passivant: In charge 0 the atoms ended in different forms in HSE06 and r²SCAN, so part of their difference is one of structure. With the passivant: In HSE06's charge +4 the stack has rebonded well beyond the defect, and an atom over 5 Å away has moved by over 1 Å. Its energy and levels include that rearrangement. With the passivant: In HSE06 the far atoms' potential fits the model of charge +4 and +3 poorly, so its correction is less sure.", "HSE06": 1.27, "HISS": 1.76, "TASK": -0.4, "r²SCAN": 0.52}, {"member": "H", "note": "In HSE06 these two charges are never the lowest together. In HSE06's charge +3 the passivant has left the vacancy's neighbours, and bonds only to O45. The vacancy has itself moved or spread, so that charge's energies and levels include a rearrangement. In HSE06's charge +2 the passivant has left the vacancy's neighbours, and bonds only to O45. The vacancy has itself moved or spread, so that charge's energies and levels include a rearrangement. Bare: In HSE06's charge +2 the form given has rebonded, so that the defect left the site at which it was made, or spread into the glass. A level to a charge that stayed includes that rearrangement, which needn't be undone when the carrier returns. Bare: In r²SCAN charge +2 lies 3.63 eV lower, by its relaxation alone, once the defect has moved in another way, which isn't counted here. Bare: In charge 0 the atoms ended in different forms in HSE06 and r²SCAN, so part of their difference is one of structure. With the passivant: In r²SCAN charge +3 lies 2.05 eV lower, by its relaxation alone, once the defect has moved to a site nearby, which isn't counted here. With the passivant: In HSE06 these atoms have left their sites in the clean stack, by up to 2.0 Å: in charge +3 and +2, O45 and O142; in charge 0 and −1, H196. The energies and levels of such a charge include that rearrangement. With the passivant: In charge 0 the atoms ended in different forms in HSE06 and r²SCAN, so part of their difference is one of structure. With the passivant: In HSE06's charge +3 and +2 the stack has rebonded well beyond the defect, and an atom over 5 Å away has moved by over 1 Å. Its energy and levels include that rearrangement. With the passivant: In HSE06 the far atoms' potential fits the model of charge +3 and +2 poorly, so its correction is less sure.", "HSE06": 1.67, "HISS": 2.12, "TASK": 1.11, "r²SCAN": 0.92}, {"member": "N", "note": "Bare: In r²SCAN charge +2 lies 3.99 eV lower, by its relaxation alone, once the defect has moved to a site nearby, which isn't counted here. Bare: In charge 0 the atoms ended in different forms in HSE06 and r²SCAN, so part of their difference is one of structure. With the passivant: In HSE06 the search found a lower electronic state for charge +3, whose energy is given without a relaxation of its own. With the passivant: In HSE06 these atoms have left their sites in the clean stack, by up to 1.6 Å: in charge +3 and +2, O190. The energies and levels of such a charge include that rearrangement. With the passivant: In charge 0 the atoms ended in different forms in HSE06 and r²SCAN, so part of their difference is one of structure. ", "HSE06": 0.25, "HISS": 0.55, "TASK": -0.45}, {"member": "NH", "note": "In HSE06 these two charges are never the lowest together. In HSE06's charge +6 the group has come apart, as H197 has left it. In HSE06's charge +5 the group has come apart, as H197 has left it. In HSE06's charge +4 the group has come apart, as H197 has left it. In HSE06's charge +3 the group has come apart, as H197 has left it. In HSE06's charge +2 the group has come apart, as H197 has left it. In HSE06's charge −2 the group has come apart, as H197 has left it. Bare: In r²SCAN charge +2 lies 4.02 eV lower, by its relaxation alone, once the defect has moved to a site nearby, which isn't counted here. Bare: In charge 0 the atoms ended in different forms in HSE06 and r²SCAN, so part of their difference is one of structure. With the passivant: In HSE06 the search found a lower electronic state for charge +6, whose energy is given without a relaxation of its own. With the passivant: In r²SCAN the search found a lower electronic state for charge +6, whose energy is given without a relaxation of its own. With the passivant: In charge +4 and +2 the atoms ended in different forms in HSE06 and r²SCAN, so part of their difference is one of structure. With the passivant: In HSE06's charge +6, +5, +4 and −2 the stack has rebonded well beyond the defect, and an atom over 5 Å away has moved by over 1 Å. Its energy and levels include that rearrangement. With the passivant: In HSE06 the far atoms' potential fits the model of charge +6, +5 and +4 poorly, so its correction is less sure.", "HSE06": 1.6, "HISS": 2.07, "TASK": 1.06, "r²SCAN": 0.9}], "agreement": {"margin": 0.05, "HISS against HSE06": {"on_each_member's_sign": {"agree": 4, "disagree": 0}, "on_each_pair's_order": {"agree": 5, "disagree": 0, "too_close_to_tell": 1}, "mean_difference": 0.427, "mean_absolute_difference_as_percent_of_the_mean_size": 35.7, "mean_absolute_difference_in_changes_between_members_as_percent_of_their_mean_size": 12.9}, "TASK against HSE06": {"on_each_member's_sign": {"agree": 2, "disagree": 2}, "on_each_pair's_order": {"agree": 4, "disagree": 0, "too_close_to_tell": 2}, "mean_difference": -0.867, "mean_absolute_difference_as_percent_of_the_mean_size": 72.4, "mean_absolute_difference_in_changes_between_members_as_percent_of_their_mean_size": 76.9}, "r²SCAN against HSE06": {"on_each_member's_sign": {"agree": 3, "disagree": 0}, "on_each_pair's_order": {"agree": 2, "disagree": 0, "too_close_to_tell": 1}, "mean_difference": -0.733, "mean_absolute_difference_as_percent_of_the_mean_size": 48.5, "mean_absolute_difference_in_changes_between_members_as_percent_of_their_mean_size": 12.5}}}, {"quantity": "the level +2/+1 with the passivant, in eV over the valence edge of amorphous La₂O₃", "methods_and_checks": ["Plane-wave PAW DFT, with waves that fade out about a cutoff of 510 eV and end at 561, the one k-point (¼, ¼, ¼) and 0.01 eV of Gaussian smearing. The meta-GGA r²SCAN and the screened hybrid HSE06 each relaxed all the atoms, at a fixed lattice. The learned potential PET-MAD proposed the forms. Each defect is in its lowest held charge, and a group such as OH is whole unless a note says otherwise. A layer's band edges are calculated apart, in the same functional on a k-mesh, and lined up by the potential at its inner atoms. They are the bulk material's, and lack a thin layer's confinement, though a monolayer's are those of the lone sheet. A crystal's have r²SCAN's shift from spin–orbit coupling, which nothing else has, and a glass's lie in the tails of its bands. Against 10 measured activation energies of H₂'s reaction with dangling bonds and of the H's loss, with zero-point terms, HSE06 was 0.35 eV off on average (16% of their size). That missed our marks, but beat predicting no change between like cases. The others' mean misses were: HISS 0.36 eV (17%), r²SCAN 0.39 eV (18%). At the Si and Ge of a channel, its barriers counted from H₂ in the gas were on average 0.33 eV too low (21%), and its energies to free an H atom 0.48 eV too high (18%). Some of the measured barriers count from H₂ dissolved in the oxide, which could move that first error by 0.1 eV (6%) either way. Those are all in Si, SiGe, SiC or SiO₂, and no other material's, passivant's or step's energy was checked. r²SCAN's anharmonic X–H stretches were on average 2.6% from 12 measured ones, some of them on free surfaces. That failed our check, as it did no better between like cases than predicting no change. Against 10 measured levels of dangling bonds at Si and SiC under SiO₂, HSE06 was 0.58 eV off on average (28% of the gap). That failed our check, as it did no better between like cases than predicting no change. On Si its +1/0 levels were on average 0.31 eV too low (28%), and its 0/−1 levels 0.13 eV too high (12%). On SiC those of a C adatom over a second-layer C, which may not be the measured centre, were 2.01 eV too high (62%). Against 46 measured levels of main-group defects in bulk crystals, placed in the middle of such stacks' channels, HSE06 gave a value for 43, and was 0.13 eV off on average (7% of the gap). That missed our marks, but beat predicting no change between like cases. Against 24 measured levels of transition metals placed likewise, HSE06 was 0.18 eV off on average (13% of the gap). That passed our check. Against 9 measured levels in insulators, which are less surely assigned, HSE06 gave a value for 7, and was 0.54 eV off on average (8% of the insulator's calculated gap), mostly too low. That missed our marks, but beat predicting no change between like cases. Against 36 measured valence offsets at insulators, HSE06 was 0.73 eV off on average (36% of their size), mostly too low. That missed our marks, but beat predicting no change between like cases. HSE06's isotropic hyperfine couplings were a median of 22% from 9 measured ones. That missed our marks, but beat predicting no change between like cases."], "members": [{"member": "2 H", "note": "In HSE06 these two charges are never the lowest together. In HSE06's charge +4 the passivant has left the vacancy's neighbours, and bonds only to O190 and O126. That charge's energies and levels are those of the open vacancy with the passivant beside it. In HSE06's charge +3 the passivant has left the vacancy's neighbours, and bonds only to O185 and O146. That charge's energies and levels are those of the open vacancy with the passivant beside it. This site's other passivants may count from the higher form, so their energies needn't compare with these. Bare: In r²SCAN charge +2 lies 1.64 eV lower, by its relaxation alone, once the defect has moved to a site nearby, which isn't counted here. Bare: In HSE06 these atoms have left their sites in the clean stack, by up to 1.9 Å: in charge +2, O134. The energies and levels of such a charge include that rearrangement. Bare: In charge 0 the atoms ended in different forms in HSE06 and r²SCAN, so part of their difference is one of structure. Bare: In HSE06's charge +2 the stack has rebonded well beyond the defect, and an atom over 5 Å away has moved by over 1 Å. Its energy and levels include that rearrangement. With the passivant: In HSE06 these atoms have left their sites in the clean stack, by up to 1.9 Å: in charge +4, O55 and O134; in charge +2, O126. The energies and levels of such a charge include that rearrangement. With the passivant: In charge 0 the atoms ended in different forms in HSE06 and r²SCAN, so part of their difference is one of structure. With the passivant: In HSE06's charge +4 the stack has rebonded well beyond the defect, and an atom over 5 Å away has moved by over 1 Å. Its energy and levels include that rearrangement. With the passivant: In HSE06 the far atoms' potential fits the model of charge +4 and +3 poorly, so its correction is less sure.", "HSE06": 4.27, "HISS": 4.78, "TASK": 4.41, "r²SCAN": 3.53}, {"member": "H", "note": "In HSE06 these two charges are never the lowest together. In HSE06's charge +3 the passivant has left the vacancy's neighbours, and bonds only to O45. The vacancy has itself moved or spread, so that charge's energies and levels include a rearrangement. In HSE06's charge +2 the passivant has left the vacancy's neighbours, and bonds only to O45. The vacancy has itself moved or spread, so that charge's energies and levels include a rearrangement. Bare: In HSE06's charge +2 the form given has rebonded, so that the defect left the site at which it was made, or spread into the glass. A level to a charge that stayed includes that rearrangement, which needn't be undone when the carrier returns. Bare: In r²SCAN charge +2 lies 3.63 eV lower, by its relaxation alone, once the defect has moved in another way, which isn't counted here. Bare: In charge 0 the atoms ended in different forms in HSE06 and r²SCAN, so part of their difference is one of structure. With the passivant: In r²SCAN charge +3 lies 2.05 eV lower, by its relaxation alone, once the defect has moved to a site nearby, which isn't counted here. With the passivant: In HSE06 these atoms have left their sites in the clean stack, by up to 2.0 Å: in charge +3 and +2, O45 and O142; in charge 0 and −1, H196. The energies and levels of such a charge include that rearrangement. With the passivant: In charge 0 the atoms ended in different forms in HSE06 and r²SCAN, so part of their difference is one of structure. With the passivant: In HSE06's charge +3 and +2 the stack has rebonded well beyond the defect, and an atom over 5 Å away has moved by over 1 Å. Its energy and levels include that rearrangement. With the passivant: In HSE06 the far atoms' potential fits the model of charge +3 and +2 poorly, so its correction is less sure.", "HSE06": 1.66, "HISS": 2.18, "TASK": 0.83, "r²SCAN": 0.89}, {"member": "N", "note": "Bare: In r²SCAN charge +2 lies 3.99 eV lower, by its relaxation alone, once the defect has moved to a site nearby, which isn't counted here. Bare: In charge 0 the atoms ended in different forms in HSE06 and r²SCAN, so part of their difference is one of structure. With the passivant: In HSE06 the search found a lower electronic state for charge +3, whose energy is given without a relaxation of its own. With the passivant: In HSE06 these atoms have left their sites in the clean stack, by up to 1.6 Å: in charge +3 and +2, O190. The energies and levels of such a charge include that rearrangement. With the passivant: In charge 0 the atoms ended in different forms in HSE06 and r²SCAN, so part of their difference is one of structure. ", "HSE06": 1.74, "HISS": 2.18, "TASK": 0.88, "r²SCAN": 0.9}, {"member": "S", "note": "In HSE06 these two charges are never the lowest together. In HSE06's charge +6 and +5 the passivated vacancy has moved or spread, by the test that the bare one has. Such a charge's energies and levels include that rearrangement. Bare: In r²SCAN charge +2 lies 4.02 eV lower, by its relaxation alone, once the defect has moved to a site nearby, which isn't counted here. Bare: In charge 0 the atoms ended in different forms in HSE06 and r²SCAN, so part of their difference is one of structure. With the passivant: In HSE06 these atoms have left their sites in the clean stack, by up to 3.5 Å: in charge +6 and +5, O73, O126 and O146; in charge +2, O126; in charge −1 and −2, S196. The energies and levels of such a charge include that rearrangement. With the passivant: In charge +1 the atoms ended in different forms in HSE06 and r²SCAN, so part of their difference is one of structure. With the passivant: In HSE06's charge +6, +5 and −2 the stack has rebonded well beyond the defect, and an atom over 5 Å away has moved by over 1 Å. Its energy and levels include that rearrangement. With the passivant: In HSE06 the far atoms' potential fits the model of charge +6 and +5 poorly, so its correction is less sure.", "HSE06": 2.46, "HISS": 2.97, "TASK": 1.59, "r²SCAN": 1.48}], "agreement": {"margin": 0.05, "HISS against HSE06": {"on_each_member's_sign": {"agree": 4, "disagree": 0}, "on_each_pair's_order": {"agree": 5, "disagree": 0, "too_close_to_tell": 1}, "mean_difference": 0.495, "mean_absolute_difference_as_percent_of_the_mean_size": 19.5, "mean_absolute_difference_in_changes_between_members_as_percent_of_their_mean_size": 2.8}, "TASK against HSE06": {"on_each_member's_sign": {"agree": 4, "disagree": 0}, "on_each_pair's_order": {"agree": 5, "disagree": 0, "too_close_to_tell": 1}, "mean_difference": -0.605, "mean_absolute_difference_as_percent_of_the_mean_size": 26.7, "mean_absolute_difference_in_changes_between_members_as_percent_of_their_mean_size": 35.8}, "r²SCAN against HSE06": {"on_each_member's_sign": {"agree": 4, "disagree": 0}, "on_each_pair's_order": {"agree": 5, "disagree": 0, "too_close_to_tell": 1}, "mean_difference": -0.832, "mean_absolute_difference_as_percent_of_the_mean_size": 32.9, "mean_absolute_difference_in_changes_between_members_as_percent_of_their_mean_size": 9.2}}}, {"quantity": "the level +1/0 with the passivant, in eV over the valence edge of amorphous La₂O₃", "methods_and_checks": ["Plane-wave PAW DFT, with waves that fade out about a cutoff of 510 eV and end at 561, the one k-point (¼, ¼, ¼) and 0.01 eV of Gaussian smearing. The meta-GGA r²SCAN and the screened hybrid HSE06 each relaxed all the atoms, at a fixed lattice. The learned potential PET-MAD proposed the forms. Each defect is in its lowest held charge, and a group such as OH is whole unless a note says otherwise. A layer's band edges are calculated apart, in the same functional on a k-mesh, and lined up by the potential at its inner atoms. They are the bulk material's, and lack a thin layer's confinement, though a monolayer's are those of the lone sheet. A crystal's have r²SCAN's shift from spin–orbit coupling, which nothing else has, and a glass's lie in the tails of its bands. Against 10 measured activation energies of H₂'s reaction with dangling bonds and of the H's loss, with zero-point terms, HSE06 was 0.35 eV off on average (16% of their size). That missed our marks, but beat predicting no change between like cases. The others' mean misses were: HISS 0.36 eV (17%), r²SCAN 0.39 eV (18%). At the Si and Ge of a channel, its barriers counted from H₂ in the gas were on average 0.33 eV too low (21%), and its energies to free an H atom 0.48 eV too high (18%). Some of the measured barriers count from H₂ dissolved in the oxide, which could move that first error by 0.1 eV (6%) either way. Those are all in Si, SiGe, SiC or SiO₂, and no other material's, passivant's or step's energy was checked. r²SCAN's anharmonic X–H stretches were on average 2.6% from 12 measured ones, some of them on free surfaces. That failed our check, as it did no better between like cases than predicting no change. Against 10 measured levels of dangling bonds at Si and SiC under SiO₂, HSE06 was 0.58 eV off on average (28% of the gap). That failed our check, as it did no better between like cases than predicting no change. On Si its +1/0 levels were on average 0.31 eV too low (28%), and its 0/−1 levels 0.13 eV too high (12%). On SiC those of a C adatom over a second-layer C, which may not be the measured centre, were 2.01 eV too high (62%). Against 46 measured levels of main-group defects in bulk crystals, placed in the middle of such stacks' channels, HSE06 gave a value for 43, and was 0.13 eV off on average (7% of the gap). That missed our marks, but beat predicting no change between like cases. Against 24 measured levels of transition metals placed likewise, HSE06 was 0.18 eV off on average (13% of the gap). That passed our check. Against 9 measured levels in insulators, which are less surely assigned, HSE06 gave a value for 7, and was 0.54 eV off on average (8% of the insulator's calculated gap), mostly too low. That missed our marks, but beat predicting no change between like cases. Against 36 measured valence offsets at insulators, HSE06 was 0.73 eV off on average (36% of their size), mostly too low. That missed our marks, but beat predicting no change between like cases. HSE06's isotropic hyperfine couplings were a median of 22% from 9 measured ones. That missed our marks, but beat predicting no change between like cases."], "members": [{"member": "2 H", "note": "In HSE06 these two charges are never the lowest together. In HSE06's charge +4 the passivant has left the vacancy's neighbours, and bonds only to O190 and O126. That charge's energies and levels are those of the open vacancy with the passivant beside it. In HSE06's charge +3 the passivant has left the vacancy's neighbours, and bonds only to O185 and O146. That charge's energies and levels are those of the open vacancy with the passivant beside it. This site's other passivants may count from the higher form, so their energies needn't compare with these. Bare: In r²SCAN charge +2 lies 1.64 eV lower, by its relaxation alone, once the defect has moved to a site nearby, which isn't counted here. Bare: In HSE06 these atoms have left their sites in the clean stack, by up to 1.9 Å: in charge +2, O134. The energies and levels of such a charge include that rearrangement. Bare: In charge 0 the atoms ended in different forms in HSE06 and r²SCAN, so part of their difference is one of structure. Bare: In HSE06's charge +2 the stack has rebonded well beyond the defect, and an atom over 5 Å away has moved by over 1 Å. Its energy and levels include that rearrangement. With the passivant: In HSE06 these atoms have left their sites in the clean stack, by up to 1.9 Å: in charge +4, O55 and O134; in charge +2, O126. The energies and levels of such a charge include that rearrangement. With the passivant: In charge 0 the atoms ended in different forms in HSE06 and r²SCAN, so part of their difference is one of structure. With the passivant: In HSE06's charge +4 the stack has rebonded well beyond the defect, and an atom over 5 Å away has moved by over 1 Å. Its energy and levels include that rearrangement. With the passivant: In HSE06 the far atoms' potential fits the model of charge +4 and +3 poorly, so its correction is less sure.", "HSE06": 2.28, "HISS": 2.78, "TASK": 1.32, "r²SCAN": 1.43}, {"member": "Cl", "note": "In HSE06 these two charges are never the lowest together. Bare: In r²SCAN charge +2 lies 3.99 eV lower, by its relaxation alone, once the defect has moved to a site nearby, which isn't counted here. Bare: In charge 0 the atoms ended in different forms in HSE06 and r²SCAN, so part of their difference is one of structure. With the passivant: In HSE06 these atoms have left their sites in the clean stack, by up to 1.7 Å: in charge 0 and −1, Cl196. The energies and levels of such a charge include that rearrangement. With the passivant: In charge +1 the atoms ended in different forms in HSE06 and r²SCAN, so part of their difference is one of structure.", "HSE06": 3.41, "TASK": 2.61, "r²SCAN": 2.63}, {"member": "F", "note": "In HSE06 these two charges are never the lowest together. Bare: In r²SCAN charge +2 lies 3.99 eV lower, by its relaxation alone, once the defect has moved to a site nearby, which isn't counted here. Bare: In charge 0 the atoms ended in different forms in HSE06 and r²SCAN, so part of their difference is one of structure. With the passivant: In HSE06 these atoms have left their sites in the clean stack, by up to 2.1 Å: in charge 0 and −1, F196. The energies and levels of such a charge include that rearrangement. With the passivant: In charge 0 the atoms ended in different forms in HSE06 and r²SCAN, so part of their difference is one of structure.", "HSE06": 4.56, "HISS": 5.11, "TASK": 4.41, "r²SCAN": 3.78}, {"member": "H", "note": "In HSE06 these two charges are never the lowest together. In HSE06's charge +3 the passivant has left the vacancy's neighbours, and bonds only to O45. The vacancy has itself moved or spread, so that charge's energies and levels include a rearrangement. In HSE06's charge +2 the passivant has left the vacancy's neighbours, and bonds only to O45. The vacancy has itself moved or spread, so that charge's energies and levels include a rearrangement. Bare: In HSE06's charge +2 the form given has rebonded, so that the defect left the site at which it was made, or spread into the glass. A level to a charge that stayed includes that rearrangement, which needn't be undone when the carrier returns. Bare: In r²SCAN charge +2 lies 3.63 eV lower, by its relaxation alone, once the defect has moved in another way, which isn't counted here. Bare: In charge 0 the atoms ended in different forms in HSE06 and r²SCAN, so part of their difference is one of structure. With the passivant: In r²SCAN charge +3 lies 2.05 eV lower, by its relaxation alone, once the defect has moved to a site nearby, which isn't counted here. With the passivant: In HSE06 these atoms have left their sites in the clean stack, by up to 2.0 Å: in charge +3 and +2, O45 and O142; in charge 0 and −1, H196. The energies and levels of such a charge include that rearrangement. With the passivant: In charge 0 the atoms ended in different forms in HSE06 and r²SCAN, so part of their difference is one of structure. With the passivant: In HSE06's charge +3 and +2 the stack has rebonded well beyond the defect, and an atom over 5 Å away has moved by over 1 Å. Its energy and levels include that rearrangement. With the passivant: In HSE06 the far atoms' potential fits the model of charge +3 and +2 poorly, so its correction is less sure.", "HSE06": 4.26, "HISS": 4.85, "TASK": 4.28, "r²SCAN": 3.52}, {"member": "N", "note": "In HSE06 these two charges are never the lowest together. Bare: In r²SCAN charge +2 lies 3.99 eV lower, by its relaxation alone, once the defect has moved to a site nearby, which isn't counted here. Bare: In charge 0 the atoms ended in different forms in HSE06 and r²SCAN, so part of their difference is one of structure. With the passivant: In HSE06 the search found a lower electronic state for charge +3, whose energy is given without a relaxation of its own. With the passivant: In HSE06 these atoms have left their sites in the clean stack, by up to 1.6 Å: in charge +3 and +2, O190. The energies and levels of such a charge include that rearrangement. With the passivant: In charge 0 the atoms ended in different forms in HSE06 and r²SCAN, so part of their difference is one of structure. ", "HSE06": 2.35, "HISS": 2.69, "TASK": 1.68, "r²SCAN": 1.49}, {"member": "S", "note": "In HSE06 these two charges are never the lowest together. In HSE06's charge +6 and +5 the passivated vacancy has moved or spread, by the test that the bare one has. Such a charge's energies and levels include that rearrangement. Bare: In r²SCAN charge +2 lies 4.02 eV lower, by its relaxation alone, once the defect has moved to a site nearby, which isn't counted here. Bare: In charge 0 the atoms ended in different forms in HSE06 and r²SCAN, so part of their difference is one of structure. With the passivant: In HSE06 these atoms have left their sites in the clean stack, by up to 3.5 Å: in charge +6 and +5, O73, O126 and O146; in charge +2, O126; in charge −1 and −2, S196. The energies and levels of such a charge include that rearrangement. With the passivant: In charge +1 the atoms ended in different forms in HSE06 and r²SCAN, so part of their difference is one of structure. With the passivant: In HSE06's charge +6, +5 and −2 the stack has rebonded well beyond the defect, and an atom over 5 Å away has moved by over 1 Å. Its energy and levels include that rearrangement. With the passivant: In HSE06 the far atoms' potential fits the model of charge +6 and +5 poorly, so its correction is less sure.", "HSE06": 0.93, "HISS": 1.32, "TASK": 0.08, "r²SCAN": 0.3}]}, {"quantity": "the level +1/−1 with the passivant, in eV over the valence edge of amorphous La₂O₃", "methods_and_checks": ["Plane-wave PAW DFT, with waves that fade out about a cutoff of 510 eV and end at 561, the one k-point (¼, ¼, ¼) and 0.01 eV of Gaussian smearing. The meta-GGA r²SCAN and the screened hybrid HSE06 each relaxed all the atoms, at a fixed lattice. The learned potential PET-MAD proposed the forms. Each defect is in its lowest held charge, and a group such as OH is whole unless a note says otherwise. A layer's band edges are calculated apart, in the same functional on a k-mesh, and lined up by the potential at its inner atoms. They are the bulk material's, and lack a thin layer's confinement, though a monolayer's are those of the lone sheet. A crystal's have r²SCAN's shift from spin–orbit coupling, which nothing else has, and a glass's lie in the tails of its bands. Against 10 measured activation energies of H₂'s reaction with dangling bonds and of the H's loss, with zero-point terms, HSE06 was 0.35 eV off on average (16% of their size). That missed our marks, but beat predicting no change between like cases. The others' mean misses were: HISS 0.36 eV (17%), r²SCAN 0.39 eV (18%). At the Si and Ge of a channel, its barriers counted from H₂ in the gas were on average 0.33 eV too low (21%), and its energies to free an H atom 0.48 eV too high (18%). Some of the measured barriers count from H₂ dissolved in the oxide, which could move that first error by 0.1 eV (6%) either way. Those are all in Si, SiGe, SiC or SiO₂, and no other material's, passivant's or step's energy was checked. r²SCAN's anharmonic X–H stretches were on average 2.6% from 12 measured ones, some of them on free surfaces. That failed our check, as it did no better between like cases than predicting no change. Against 10 measured levels of dangling bonds at Si and SiC under SiO₂, HSE06 was 0.58 eV off on average (28% of the gap). That failed our check, as it did no better between like cases than predicting no change. On Si its +1/0 levels were on average 0.31 eV too low (28%), and its 0/−1 levels 0.13 eV too high (12%). On SiC those of a C adatom over a second-layer C, which may not be the measured centre, were 2.01 eV too high (62%). Against 46 measured levels of main-group defects in bulk crystals, placed in the middle of such stacks' channels, HSE06 gave a value for 43, and was 0.13 eV off on average (7% of the gap). That missed our marks, but beat predicting no change between like cases. Against 24 measured levels of transition metals placed likewise, HSE06 was 0.18 eV off on average (13% of the gap). That passed our check. Against 9 measured levels in insulators, which are less surely assigned, HSE06 gave a value for 7, and was 0.54 eV off on average (8% of the insulator's calculated gap), mostly too low. That missed our marks, but beat predicting no change between like cases. Against 36 measured valence offsets at insulators, HSE06 was 0.73 eV off on average (36% of their size), mostly too low. That missed our marks, but beat predicting no change between like cases. HSE06's isotropic hyperfine couplings were a median of 22% from 9 measured ones. That missed our marks, but beat predicting no change between like cases."], "members": [{"member": "Cl", "note": "Bare: In r²SCAN charge +2 lies 3.99 eV lower, by its relaxation alone, once the defect has moved to a site nearby, which isn't counted here. Bare: In charge 0 the atoms ended in different forms in HSE06 and r²SCAN, so part of their difference is one of structure. With the passivant: In HSE06 these atoms have left their sites in the clean stack, by up to 1.7 Å: in charge 0 and −1, Cl196. The energies and levels of such a charge include that rearrangement. With the passivant: In charge +1 the atoms ended in different forms in HSE06 and r²SCAN, so part of their difference is one of structure.", "HSE06": 3.14, "HISS": 3.71, "TASK": 2.64, "r²SCAN": 2.43}, {"member": "F", "note": "Bare: In r²SCAN charge +2 lies 3.99 eV lower, by its relaxation alone, once the defect has moved to a site nearby, which isn't counted here. Bare: In charge 0 the atoms ended in different forms in HSE06 and r²SCAN, so part of their difference is one of structure. With the passivant: In HSE06 these atoms have left their sites in the clean stack, by up to 2.1 Å: in charge 0 and −1, F196. The energies and levels of such a charge include that rearrangement. With the passivant: In charge 0 the atoms ended in different forms in HSE06 and r²SCAN, so part of their difference is one of structure.", "HSE06": 3.43, "TASK": 3.3, "r²SCAN": 2.73}, {"member": "H", "note": "In HSE06's charge +3 the passivant has left the vacancy's neighbours, and bonds only to O45. The vacancy has itself moved or spread, so that charge's energies and levels include a rearrangement. In HSE06's charge +2 the passivant has left the vacancy's neighbours, and bonds only to O45. The vacancy has itself moved or spread, so that charge's energies and levels include a rearrangement. Bare: In HSE06's charge +2 the form given has rebonded, so that the defect left the site at which it was made, or spread into the glass. A level to a charge that stayed includes that rearrangement, which needn't be undone when the carrier returns. Bare: In r²SCAN charge +2 lies 3.63 eV lower, by its relaxation alone, once the defect has moved in another way, which isn't counted here. Bare: In charge 0 the atoms ended in different forms in HSE06 and r²SCAN, so part of their difference is one of structure. With the passivant: In r²SCAN charge +3 lies 2.05 eV lower, by its relaxation alone, once the defect has moved to a site nearby, which isn't counted here. With the passivant: In HSE06 these atoms have left their sites in the clean stack, by up to 2.0 Å: in charge +3 and +2, O45 and O142; in charge 0 and −1, H196. The energies and levels of such a charge include that rearrangement. With the passivant: In charge 0 the atoms ended in different forms in HSE06 and r²SCAN, so part of their difference is one of structure. With the passivant: In HSE06's charge +3 and +2 the stack has rebonded well beyond the defect, and an atom over 5 Å away has moved by over 1 Å. Its energy and levels include that rearrangement. With the passivant: In HSE06 the far atoms' potential fits the model of charge +3 and +2 poorly, so its correction is less sure.", "HSE06": 3.66, "HISS": 4.21, "TASK": 3.52, "r²SCAN": 2.99}, {"member": "N", "note": "Bare: In r²SCAN charge +2 lies 3.99 eV lower, by its relaxation alone, once the defect has moved to a site nearby, which isn't counted here. Bare: In charge 0 the atoms ended in different forms in HSE06 and r²SCAN, so part of their difference is one of structure. With the passivant: In HSE06 the search found a lower electronic state for charge +3, whose energy is given without a relaxation of its own. With the passivant: In HSE06 these atoms have left their sites in the clean stack, by up to 1.6 Å: in charge +3 and +2, O190. The energies and levels of such a charge include that rearrangement. With the passivant: In charge 0 the atoms ended in different forms in HSE06 and r²SCAN, so part of their difference is one of structure. ", "HSE06": 2.0, "TASK": 1.39, "r²SCAN": 1.26}]}]}